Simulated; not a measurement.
{"formula": "La2PtAgGe4", "space_group": "Amm2", "property": "optical response and colour of a metal", "method": {"name": "r²SCAN", "program": "dft", "known_error": "In our tests on 21 metals, its reflectance near 633 nm missed the measured one by 4 percentage points in the median, but by 19 to 28 in copper, TiN and AuAl₂, and in an earlier test by 38 in VN."}, "notes": ["The spectrum is that of independent particles, without local fields or spin–orbit coupling. The free electrons' damping isn't calculated, but taken as 0.1 eV. The transitions between bands are smeared by 0.1 eV, and their lifetimes, which would smooth peaks and dips, are left out.", "A reflectance is a flat surface's at normal incidence, and the colour is that of its mirror reflection in daylight. They and ε are means over polarisations. The film is free-standing and has that mean ε, and the sunlight is AM1.5G. The sphere is far smaller than the wavelength, and a value for a range is a mean over photon energy.", "r²SCAN misplaces the f levels of La, so the transitions from or to them are unreliable.", "The lowest plasmon is taken as the first energy at which ε₁ rises through zero with an ε₂ under 2, or under 5 if that zero is sharp. The strongest peak of energy loss can lie far higher. Over 8 eV ε₁ often grazes zero, so the plasmon can be many eV wide, and another zero could have counted. Its energy hasn't been tested against measurement."], "structure": {"cell": {"a": 4.437, "b": 4.456, "c": 17.615}, "sites": [["La", "2a", 0, 0, 0], ["La", "2b", 0.5, 0, 0.2137], ["Pt", "2a", 0, 0, 0.7893], ["Ag", "2b", 0.5, 0, 0.4376], ["Ge", "2a", 0, 0, 0.3558], ["Ge", "2a", 0, 0, 0.649], ["Ge", "2b", 0.5, 0, 0.5794], ["Ge", "2b", 0.5, 0, 0.8569]], "relaxed_in": "r²SCAN", "starting_structure": "a calculated one from the Open Quantum Materials Database"}, "values": {"unscreened_plasma_energy_of_free_electrons_eV": 3.22, "least_unscreened_plasma_energy_over_polarisations_eV": 2.52, "polarisation_of_plasmon_and_onset": "along b", "lowest_plasmon_eV": 13.24, "interband_onset_eV": null, "reflectance_percent": {"450 nm": 49, "550 nm": 51, "633 nm": 54, "650 nm": 54}, "permittivity_at_633_nm": {"ε1": -0.59, "ε2": 18}, "interband_ε2": {"0.5 eV": 61, "0.75 eV": 52, "1 eV": 41, "1.25 eV": 31, "1.5 eV": 22, "2 eV": 17, "3 eV": 14, "5 eV": 7.9}, "plasmonic_quality_−ε1/ε2_at_633_nm": 0.03, "colour_CIELAB": {"L*": 77, "a*": 1, "b*": 3, "C*": 3}, "sunlight_absorbed_by_an_opaque_piece_percent": 43, "daylight_through_a_10_nm_film_percent": 27, "width_of_hyperbolic_range_eV": 0.0, "absorption_of_a_small_sphere_in_water_um2_per_um3": {"400 to 700 nm": 16, "700 to 1350 nm": 5.2}, "mean_interband_ε2_from_800_to_2500_nm": 40}, "ground_state": {"method": "r²SCAN", "program": "dft", "energy_above_hull_meV_per_atom": 37, "magnetic_order": "none"}, "notes_on_the_results": {"notes": ["The free electrons' plasma energy is 3.22 eV (3.2 along a, 3.8 along b and 2.5 along c). The plasmon is given for light polarised along b, where the crystal conducts best. That polarisation's ε₁ first rises through zero at 1.77 eV, but with an ε₂ of 15 that is too damped to count as a plasmon. The lowest zero that is sharp, or has little loss, is the plasmon at 13.24 eV.", "For light polarised along b, the ε₂ of the transitions between bands is already over 1 at 0.3 eV, the lowest energy that is looked at, so no onset is given. A clear window, in which it stays under 1 just above the plasmon, is looked for only where the plasmon lies under 5 eV.", "At 633 nm, by axis, ε is −7.9 + 17i along a, 0.14 + 17i along b and 6.0 + 20i along c. Depending on the polarisation, it reflects 62% along a, 51% along b and 50% along c, a contrast of 12 points.", "The absorption of a small sphere of it in water has no strong, clear peak between 0.5 and 5 eV, but rises to 62 μm² per μm³ by 5 eV. The sphere's plasmon needs ε₁ near −3.5 and a small ε₂.", "From 0.86 eV to 3.26 eV, ε₁ is negative for one polarisation and positive for another, and that is the widest of several such stretches. But to count as hyperbolic it has to be larger in size than ε₂ in both, and no such range is 0.05 eV wide. Within that stretch it comes nearest at 1.40 eV, where ε is −20 + 31i along a, −8.5 + 21i along b and 9.3 + 22i along c."]}, "run_times": {"this_property": ["r²SCAN single point with independent-particle optics (8 atoms, 384 k-points, 192-point k-mesh for the optics, 138 bands, k·p interpolation between the k-points): 3.7 min on 4 vCPUs (Intel Xeon)."]}}